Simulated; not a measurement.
{"formula": "CsAgBaCl4", "space_group": "P2_1/m", "property": "spin–orbit splittings at the band edges", "method": {"name": "r²SCAN with spin–orbit coupling", "program": "dft", "known_error": "In our tests on 11 semiconductors with no atom heavier than tellurium, r²SCAN's split-off energies were typically 5% under the measured ones (in Carrier and Wei, arXiv:cond-mat/0403409), while its gaps are usually too narrow, and its spin splittings have had only one test against measurement (Sakano et al., arXiv:1205.3005)."}, "notes": ["The bands, and so the gap, were made self-consistent with spin–orbit coupling, with no atom moved.", "The crystal has an inversion, which with time reversal keeps every level twofold, so no band's spins are split.", "Coordinates of k are in the reciprocal axes of the conventional cell.", "The remaining notes are on the crystal's structure and ground state.", "r²SCAN+rVV10 puts Cu's and Ag's filled d levels too high, so such a compound's gap is typically 1 to 2 eV too narrow, and can close."], "structure": {"cell": {"a": 7.157, "b": 6.921, "c": 9.454, "beta": 109.96}, "sites": [["Cs", "2e", 0.2588, 0.25, 0.4411], ["Ag", "2e", 0.7314, 0.25, 0.8031], ["Ba", "2e", 0.2605, 0.25, 0.9436], ["Cl", "2e", 0.9225, 0.25, 0.63], ["Cl", "2e", 0.9306, 0.25, 0.0863], ["Cl", "4f", 0.4697, 0.5126, 0.7802]], "relaxed_in": "r²SCAN+rVV10", "starting_structure": "a calculated one from the Alexandria database"}, "values": {"r²SCAN_gap_without_the_coupling_eV": 3.87, "r²SCAN_gap_with_the_coupling_eV": 3.86, "valence_top_at": "zone-boundary point k = (0.5, 0, 0)", "conduction_bottom_at": "Γ", "valence_spin_splitting_meV": 0, "valence_spin_splitting_coefficient_α_eV_Å": 0, "conduction_spin_splitting_meV": 0, "conduction_spin_splitting_coefficient_α_eV_Å": 0}, "ground_state": {"method": "r²SCAN+rVV10", "program": "dft", "energy_above_hull_meV_per_atom": 54, "magnetic_order": "none"}, "notes_on_the_results": {"notes": ["Without the coupling, neither edge is a threefold level that lies clear of the other bands, so no split-off energy is given."]}, "run_times": {"this_property": ["r²SCAN single point (14 atoms, 24 k-points): 19 s on 4 vCPUs (Intel Xeon).", "r²SCAN single point (14 atoms, 96 k-points): 12 s on 16 vCPUs (Intel Xeon).", "r²SCAN single point with band energies, 2 runs (14 atoms, 24 k-points): 7 s (bands at 32 k-points) and 15 s (bands at 76 k-points) on 16 vCPUs (Intel Xeon).", "r²SCAN+SOC single point with band energies (14 atoms, 24 k-points, with a search for the band edges over many further k-points): 34 s on 16 vCPUs (Intel Xeon).", "Together these used 19 vCPU-minutes."]}}